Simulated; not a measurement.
{"formula": "CuTiPSe5", "space_group": "P-1", "property": "refractive index and optical absorption", "method": {"name": "r²SCAN+rVV10 by independent particles, moved to HSE06's gap, without excitons, local fields, phonons or spin–orbit coupling", "program": "dft", "known_error": "In our tests on 54 crystals with direct gaps over 1.2 eV, it missed the refractive index measured below the gap by 3% on average, while Abbe numbers were about a quarter too high, and absorption near the edge was often only half the measured."}, "notes": ["The onsets share the error of HSE06's gap. In our tests on nine compounds of Cu with an early transition metal, HSE06 was usually too wide, by 0.3 eV on average, and in two such oxides of Ag it was within 0.25.", "The remaining notes are on the crystal's structure and ground state.", "r²SCAN+rVV10 puts Cu's and Ag's filled d levels too high, so such a compound's gap is typically 0.6 to 1.1 eV too narrow, and can close."], "caution": "Some of these results are doubtful; see the notes after them.", "structure": {"cell": {"a": 7.29, "b": 7.202, "c": 15.276, "alpha": 78.32, "beta": 89.96, "gamma": 76.75}, "sites": [["Cu", "2i", 0.0355, 0.3471, 0.3714], ["Cu", "2i", 0.447, 0.732, 0.8628], ["Ti", "2i", 0.2256, 0.4997, 0.4998], ["Ti", "2i", 0.2727, 0.5028, 0.9999], ["P", "2i", 0.0649, 0.2148, 0.1554], ["P", "2i", 0.4636, 0.6578, 0.6478], ["Se", "2i", 0.0088, 0.4596, 0.8848], ["Se", "2i", 0.0616, 0.2289, 0.529], ["Se", "2i", 0.0925, 0.0806, 0.2943], ["Se", "2i", 0.1534, 0.8667, 0.9257], ["Se", "2i", 0.2516, 0.5549, 0.3283], ["Se", "2i", 0.275, 0.4438, 0.6717], ["Se", "2i", 0.3191, 0.1395, 0.0716], ["Se", "2i", 0.4122, 0.8996, 0.7113], ["Se", "2i", 0.4393, 0.7597, 0.4997], ["Se", "2i", 0.4754, 0.612, 0.1003]], "relaxed_in": "r²SCAN+rVV10", "starting_structure": "a guess, made by putting other elements into another crystal's structure, and relaxing or resizing it with learned potentials"}, "values": {"refractive_index_at_long_wavelengths": 3.04, "electronic_permittivity": 9.26, "refractive_index_at_589_nm": 3.54, "refractive_index_at_589_nm_by_polarisation": {"at 17° from a": 3.33, "at 30° from b": 3.43, "nearly perpendicular to the ab plane": 3.87}, "birefringence_at_long_wavelengths": 0.323, "birefringence_at_589_nm": 0.535, "abbe_number": null, "onset_of_direct_absorption_at_1_per_μm_eV": 0.99, "onset_above_band_gap_eV": 0.06, "onset_of_direct_absorption_at_10_per_μm_eV": 1.82, "direct_absorption_at_589_nm_per_μm": 16, "efficiency_of_an_ideal_solar_cell_0.5_μm_thick_by_direct_absorption_percent": 21.7}, "ground_state": {"method": "r²SCAN+rVV10", "program": "dft", "energy_above_hull_meV_per_atom": 0, "magnetic_order": "none"}, "notes_on_the_results": {"notes": ["Every transition is moved up by 0.55 eV, which makes the least direct gap 0.95 eV, as in HSE06. That is also its band gap, to within 0.02 eV.", "The transition across r²SCAN+rVV10's least direct gap, at Γ, is forbidden or nearly so: its Kane energy 2|p|²/m is under 0.01 eV. The first transition at that point whose mean Kane energy is 1 eV or more lies 1.49 eV higher.", "Some polarisation reaches 1 per μm at 0.97 eV, but from 1.15 to 1.49 eV none does, and only at 1.55 eV do they all. The first polarisation lies at 7° from a and the last at 37° from c, 53° apart. In between, the strongest absorption falls back to 0.41 per μm, at 1.22 eV.", "Up to 8 eV, the mean ε₂, smoothed by 0.1 eV, has peaks of 0.52 at 1.1 eV, 9.9 at 2.6 eV and 8.2 at 4.4 eV.", "Light of 589 nm lies above the direct gap, so the index there is the real part of a complex one, which we haven't tested and which can change fast with the wavelength. The mean index doesn't rise from 656 nm to 486, where it is 3.79 and 3.62, so it has no Abbe number.", "Sunlight (AM1.5G) offers 51.7 mA/cm² above the band gap of 0.93 eV, of which a film 500 nm thick on a mirror, with no reflection at its front, absorbs 37.0. With only the radiative loss of a perfect absorber with that gap, a film's efficiency would be 21.7%. That is as uncertain as the absorption near the edge.", "The shift exceeds the gap that it corrects, so the strength of the absorption near the edge is uncertain. Local fields would lower the index and the absorption most for light polarised perpendicular to its layers. In our tests on four layered semiconductors, that index less the one within the layers was 0.2 to 0.6 too high, so a large birefringence may be half the real one, and a small one many times too small or of the wrong sign.", "A weaker band lies below the main absorption, and the onset at 1 per μm may be either's."]}, "run_times": {"this_property": ["HSE06 single point with band energies (32 atoms, 12 k-points, bands at 7 k-points): 79 s on 32 vCPUs (AMD EPYC).", "HSE06 single point (32 atoms, 12 k-points): 33 s on 32 vCPUs (AMD EPYC).", "r²SCAN+rVV10 single point with independent-particle optics (32 atoms, 50 k-points, 392 bands, k·p interpolation between the k-points): 2.2 min on 16 vCPUs (AMD EPYC).", "r²SCAN+rVV10 single point with independent-particle optics (32 atoms, 50 k-points, 1 k-point for the optics, 60 empty bands): 95 s on 16 vCPUs (AMD EPYC).", "Together these used 2.0 vCPU-hours."]}}